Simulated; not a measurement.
{"formula": "Zn4BeS5", "space_group": "I-4m2", "property": "Seebeck coefficient against doping and temperature", "of": {"carriers": "electrons"}, "method": {"name": "Boltzmann equation at a constant relaxation time, on HSE06's bands with spin–orbit coupling, as our own script fitted them to its levels and r²SCAN's", "program": "The DFT code and BoltzTraP2 26.3.1", "known_error": "In our only tests with gaps over 1 eV in r²SCAN, on three oxides and TiCoSb, whose gaps reach 2.2 eV, it fell short of all 14 measured coefficients, typically by a third. Our checks add no k-points between the lines that a note describes, so a value can occasionally be off by several times what they show, above all where many bands cross near an edge, as in a supercell."}, "notes": ["Each mass is that of one parabolic band with as many electrons and the same conductivity or Seebeck coefficient.", "The values without an axis are for grains of all orientations side by side.", "While one sign of carrier conducts, the coefficient depends on how the relaxation time changes with energy, and not on its length. The second set of values has scattering in proportion to the density of states, which in doped crystals missed measurements by more, nearly always falling short, and sometimes had the wrong sign.", "Doping only moves the Fermi level in the static crystal's bands, which is crude at 10²¹ per cm³. Phonon drag and polarons are left out, and whether the crystal can be so doped or so heated isn't calculated.", "The remaining notes are on the crystal's structure and ground state.", "The gap in r²SCAN is typically 20 to 30% too narrow, by our tests."], "caution": "Some of these results are doubtful; see the notes after them.", "values": {"net_doping_per_cm3": [1e+18, 1e+19, 1e+20, 1e+21], "seebeck_coefficient_microvolt_per_K": {"300 K": [-309, -133, -38, null], "600 K": [-401, -212, -81, null], "900 K": [-466, -274, -129, null]}, "seebeck_coefficient_with_scattering_by_density_of_states_microvolt_per_K": {"300 K": [-262, -94, 1, null], "600 K": [-345, -157, -16, null], "900 K": [-394, -201, -39, null]}, "seebeck_coefficient_by_axis_microvolt_per_K": {"a": {"300 K": [-310, -134, -46, null], "600 K": [-407, -219, -92, null], "900 K": [-477, -285, -139, null]}, "c": {"300 K": [-307, -128, -6, null], "600 K": [-386, -194, -36, null], "900 K": [-435, -241, -85, null]}}, "conductivity_over_relaxation_time_1e18_per_ohm_m_s": {"300 K": [0.11, 1.1, 8.4, null], "600 K": [0.11, 1.0, 8.0, null], "900 K": [0.095, 0.93, 7.6, null]}, "conductivity_over_relaxation_time_by_axis_1e18_per_ohm_m_s": {"a": {"300 K": [0.12, 1.2, 10, null], "600 K": [0.11, 1.1, 9.7, null], "900 K": [0.11, 1.0, 9.2, null]}, "c": {"300 K": [0.1, 0.98, 5.2, null], "600 K": [0.09, 0.86, 4.6, null], "900 K": [0.073, 0.69, 4.2, null]}}, "fermi_level_above_the_conduction_band_bottom_eV": {"300 K": [-0.02, 0.06, 0.28, null], "600 K": [-0.11, 0.03, 0.26, null], "900 K": [-0.22, -0.03, 0.23, null]}, "conductivity_mass_in_electron_masses": {"300 K": [0.25, 0.25, 0.34, null], "600 K": [0.27, 0.27, 0.35, null], "900 K": [0.3, 0.3, 0.37, null]}, "seebeck_mass_in_electron_masses": {"300 K": [0.24, 0.24, 0.27, null], "600 K": [0.24, 0.25, 0.3, null], "900 K": [0.27, 0.28, 0.36, null]}, "highest_power_factor_over_relaxation_time_1e10_W_per_m_K2_s": {"300 K": 3.5, "600 K": 12, "900 K": 25}, "doping_at_that_power_factor_per_cm3": {"300 K": 4e+20, "600 K": 4e+20, "900 K": 5e+20}, "seebeck_coefficient_at_that_power_factor_microvolt_per_K": {"300 K": -39, "600 K": -70, "900 K": -96}, "with_a_coefficient_of_at_least_100_microvolt_per_K": {"highest_power_factor_over_relaxation_time_1e10_W_per_m_K2_s": {"300 K": 2.0, "600 K": 5.3, "900 K": 22}, "doping_at_that_power_factor_per_cm3": {"300 K": 9e+18, "600 K": 3e+19, "900 K": 4e+20}, "seebeck_coefficient_at_that_power_factor_microvolt_per_K": {"300 K": -138, "600 K": -130, "900 K": -100}}, "gap_of_these_bands_eV": 3.73}, "structure": {"cell": {"a": 3.726, "c": 26.625}, "sites": [["Zn", "4e", 0, 0, 0.1981], ["Zn", "4e", 0, 0, 0.4057], ["Be", "2a", 0, 0, 0], ["S", "2c", 0, 0.5, 0.25], ["S", "4f", 0, 0.5, 0.042], ["S", "4f", 0, 0.5, 0.6462]], "relaxed_in": "r²SCAN", "starting_structure": "a calculated one, made by putting other elements into a structure from the Materials Project or the Crystallography Open Database and relaxing it with the learned potential PET-OMat"}, "ground_state": {"method": "r²SCAN", "program": "dft", "energy_above_hull_meV_per_atom": 22, "magnetic_order": "none"}, "notes_on_the_results": {"notes": ["The bands are r²SCAN's, corrected by a fit to HSE06's own levels at 51 k-points. Near the edges the fit misses a point that is left out of it by about 2 meV, on average.", "The bands have a gap of 3.73 eV, against a gap of 3.08 eV in r²SCAN with spin–orbit coupling.", "The sums count the calculated bands' states within 1.2 eV of the band edges, with BoltzTraP2's limit on the Fermi function's argument (fd._FD_XMAX) set to 60. For the second set, our script finds the mean squared velocity at each energy in bins of 0.005 meV, on up to eight randomly shifted k-meshes.", "BoltzTraP2 interpolated the bands from 386 k-points that symmetry leaves distinct, and misses further points near the edges by about 1 meV. The crystal's lattice planes lie up to 13.3 Å apart, so each k-point near a band edge was put on a line of 16 across the zone, at right angles to those planes. As a check, the sums were repeated with lines of half as many, and with a Fourier series that is smoother from one line to the next, each time with other random shifts. That changes the given tables of Seebeck coefficients and conductivities by 4% or less, with a coefficient's size taken as at least 86 μV/K and at most 500.", "A null Seebeck coefficient at one doping is where the Fermi level would lie over 0.5 eV beyond the gap, which wasn't calculated.", "The highest power factor is sought among the dopings of 10¹⁷ to 10²¹ per cm³ that give the coefficient the carriers' own sign, and leave the Fermi level within 0.5 eV of the gap. At 300, 600 and 900 K it is still rising at one of those limits. At 300, 600 and 900 K its coefficient is under 100 μV/K in size, so the carriers' own conduction of heat would leave a poor thermoelectric."]}, "run_times": {"this_property": ["r²SCAN+SOC single point with band energies, 5 runs (10 atoms, 49 k-points): from 14 s (bands at 30 k-points) to 52 s (bands at 144 k-points) on 16 vCPUs, summing to 2.6 min.", "r²SCAN+SOC single point with band energies (10 atoms, 49 k-points, bands at 6 k-points): 9 s on 4 vCPUs (AMD EPYC).", "Gaussian-process model of a hybrid's correction to the bands, 3 runs: 2 s each on 4 vCPUs (AMD EPYC), summing to 6 s.", "HSE06+SOC single point with band energies, 2 runs (10 atoms, 25 k-points, light settings): 2.6 min (bands at 20 k-points) and 3.2 min (bands at 25 k-points) on 16 vCPUs (AMD EPYC).", "BoltzTraP2, band interpolation and Boltzmann transport, 3 runs (10 atoms, 20 bands): from 18 s (210 irreducible k-points) to 35 s (386 irreducible k-points) on 4 vCPUs (AMD EPYC), summing to 80 s.", "Together these used 2.3 vCPU-hours."]}}